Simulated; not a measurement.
{"step": "cyclo[CH(SiH3)CHCHCHCH]* → (Cp)* + SiH3*", "abbreviations": {"Cp": "cyclopentadienyl, C5H5"}, "face": "ZrSi₂(021)", "about": "Part of a network of reactions for the thermal atomic layer deposition of ZrSi2 on itself. The slab was cut from the crystal at rev-vdW-DF2's lattice (a = 3.698, b = 14.789, c = 3.674 Å), and is 8.9 Å thick, with its lowest 56% of atoms held and Si outermost. In rev-vdW-DF2 it had the lowest surface energy, by only 2.8%, of 36 endings of 9 low-index faces that aren't polar, each in its smallest cell, at chemical potentials midway between those of the film's equilibria with its two neighbouring solids. In rev-vdW-DF2's tests of this slab with Cl, CO and an adatom, a finer k-mesh than the energies' moved an energy of adsorption by up to 0.02 eV (1.3%), a wider cell (where the site was the same) by 0.03 eV (2.3%), and more held layers by 0.10 eV (7.1%), where the percentages are of those energies' mean size. By rev-vdW-DF2's static energies this ending would take up more Si even at the film's Si-poor limit, so a lone fragment here binds to a face that would probably be partly covered.", "method": "Plane-wave PAW DFT in our DFT code. rev-vdW-DF2 made the structures and vibrations, from starts that learned potentials proposed, and r²SCAN+rVV10, optB88-vdW and RPBE are single points on those structures. optB88-vdW is close kin to rev-vdW-DF2, so their agreement shows little, and RPBE has no dispersion, so it binds large fragments too weakly. A star marks what is adsorbed. Each fragment is alone in its cell on a clean face, where a film that grows is crowded and rough. Energies are electronic, with no zero-point energy unless they say so. The slab is Zr18Si36, with its lowest 30 atoms held, in a cell of 0.92 nm² by 27.5 Å, with a dipole correction. Its k-mesh is 2×2 shifted for structures and 3×3 for energies, which are extrapolated from a Gaussian smearing of 0.2 eV. Each energy had a search for lower electronic states. rev-vdW-DF2's also tested for a magnet, and the other methods have spin only where it found one. Wavenumbers are with the slab held still, so by the reduced mass the stretch of a bond to one of its atoms is too low, by up to about half where that atom is much the lighter. Reactants and products are each at their lowest found, and apart, from runs that aren't among those timed here. For a metal complex that any cycle doses, a whole silane, H2, O2, O3 and N2O, that is only among the forms in which it lands from the gas. Free molecules and solids were relaxed in rev-vdW-DF2 too, in cells and meshes of their own, and each method has one cutoff for them and the slab. Atoms count as bonded within 1.22 times the sum of their covalent radii plus 0.1 Å, and hollows of different stacking aren't told apart.", "search": "The learned potential PET-MAD began 18 scans and 40 guesses with the bonds half made, and refined the lowest, which it also tried at 24 other places. Another learned potential climbed from 32 copies of the lowest tops. DFT tried 3 of the lowest paths, and a lower one may exist. Moves between sites and conformers are taken to be faster than the step. One calculator jumped between all these structures, which is the likely cause of any warning on its trajectory's energy.", "known_errors": ["Against 15 barriers of small molecules on Ru, Rh, Ir and NiAl, derived from measurements (three are those of functionals that match molecular beams, one of them RPBE), the mean absolute error was 0.41 eV (46% of the mean size) in rev-vdW-DF2, 0.50 (55%) in r²SCAN+rVV10, 0.35 (39%) in optB88-vdW and 0.16 (18%) in RPBE. On average rev-vdW-DF2 put the 7 from the gas 0.56 eV (77%) too low, the 5 splittings on the surface 0.29 eV (31%) too low and the 3 recombinations 0.28 eV (22%) too high. In rev-vdW-DF2, 29 differences between them of over 0.2 eV (0.87 on average) were 58% off, and 86% had the right sign. So rev-vdW-DF2 missed our pass mark (0.2 eV and 25%, with differences under 50% off and 85% right in sign). RPBE met it. Trends between faces are barely tested. No measured case had a halogen, a precursor or a large ligand, or was on Mo or a silicide.", "A random 162 steps were searched again on PET-MAD alone, about three times as hard and from another seed. In rev-vdW-DF2 its top was over 0.1 eV lower (about 14% of a typical barrier) in 24, and that much higher in 11. Only 10 of the lower ones were converged saddles that lead to the products, and those were at most 0.5 eV lower.", "As a test of the program alone, VASP made r²SCAN+rVV10 single points on the same structures for 1099 steps of smaller fragments without spin. Its barriers differed from our DFT code's by a mean 0.004 eV (0.6% of their mean size), and by at most 0.03."], "outcome": "The top is a saddle that was converged on DFT's forces, with a negative curvature along its mode. DFT relaxations from its two sides gave the structures before and after it. Those could stop at 0.05 eV/Å, so either may be a shelf and no true minimum.", "top_above_the_free_molecule_eV": {"rev-vdW-DF2": -0.47, "r²SCAN+rVV10": -0.51, "optB88-vdW": -0.39, "RPBE": 0.83, "range": "1.34 eV, 244% of their mean size (0.12 eV without RPBE)", "signs": "differ, but only by RPBE's"}, "in_rev-vdW-DF2": {"apart": {"cyclo[CH(SiH3)CHCHCHCH]*": "C to 1 Si (×2)", "(Cp)*": "C to 1 Si; C to 1 Zr", "SiH3*": "Si to 1 Si and 1 Zr; H to 1 Zr"}, "along_the_path": {"before": {"eV_against_the_top_on_the_structures_mesh": -0.21, "parting_Si1–C5_Å": 1.9, "bonded": "C to 1 Si; C to 1 Si and 1 Zr; H to 1 Zr"}, "top": {"eV_against_the_top_on_the_structures_mesh": 0.0, "parting_Si1–C5_Å": 2.13, "bonded": "Si to 1 Si and 1 Zr; H to 1 Zr (×2); C to 1 Si and 1 Zr"}, "after": {"eV_against_the_top_on_the_structures_mesh": -1.29, "parting_Si1–C5_Å": 3.71, "bonded": "Si to 1 Si and 1 Zr; H to 1 Zr; C to 1 Si"}}, "at_the_top": {"bonds_to_the_slab_Å": {"Si1–Si(s)": [2.7], "Si1–Zr(s)": [2.94], "H4–Zr(s)": [2.04], "C13–Si(s)": [2.0], "C13–Zr(s)": [2.79], "H14–Zr(s)": [2.21]}, "own_bonds_Å": {"Si1–H2": 1.51, "Si1–H3": 1.5, "Si1–H4": 1.63, "Si1–C5": 2.13, "C5–C7": 1.43, "C7–C9": 1.41, "C9–C11": 1.39, "C5–C13": 1.53, "C11–C13": 1.47}, "bader_charges_e": {"Si1": 2.04, "C5": -0.39, "C7": -0.02, "C9": -0.01, "C11": -0.03, "C13": -0.57}, "work_function_eV": {"clean": 4.95, "with_it": 4.13}, "d_band_centre_of_the_bonded_atoms_when_clean_eV": 1.31, "largest_move_of_a_slab_atom_Å": 0.24, "wavenumbers_cm-1": "95i 60 87 141 151 160 191 227 301 420 501 539 635 682 724 774 796 806 841 858 880 912 916 970 1044 1060 1084 1124 1186 1210 1215 1321 1393 1423 1449 2026 2123 2477 2722 3106 3115 3129", "structure_Å": "Si1 0.00 0.00 1.63; H2 -0.44 1.15 2.51; H3 0.06 -1.23 2.48; H4 -1.49 -0.18 0.99; C5 2.00 0.72 1.68; H6 2.37 -0.11 1.05; C7 2.70 0.82 2.92; H8 2.95 -0.05 3.54; C9 3.11 2.14 3.16; H10 3.65 2.48 4.05; C11 2.75 2.94 2.09; H12 2.88 4.02 2.01; C13 2.06 2.13 1.07; H14 1.01 2.56 0.95; Zr(s) -1.30 0.21 -1.00; Si(s) 0.94 -1.34 -0.52; Zr(s) 0.77 3.26 -1.13; Si(s) 3.06 1.78 -0.62"}}, "notes": ["cyclo[CH(SiH3)CHCHCHCH]* is taken as it lands from the gas, with no full bond from its Si to the slab. A form with one may be much lower, and may be the one in which it lands on another face."], "run_times": ["a search for a fragment's poses with the learned potential PET-MAD (68 atoms): 720 s on 16 vCPUs (AMD EPYC).", "a search for a step's saddles with the learned potential PET-MAD (68 atoms): 1,185 s on 16 vCPUs (Intel Xeon).", "rev-vdW-DF2 search for a saddle and its ends in our DFT code, with the learned potential PET-MAD choosing the steps, 2 runs (68 atoms): 223 to 541 s each on 16 vCPUs (AMD EPYC).", "rev-vdW-DF2 relaxation of a slab in our DFT code (54 atoms): 18 s on 16 vCPUs (AMD EPYC).", "rev-vdW-DF2 single point on a slab in our DFT code, with a search for lower electronic states, 3 runs (54 to 68 atoms): 10 to 330 s each on 16 vCPUs (AMD EPYC, Intel Xeon).", "r²SCAN+rVV10 single point on a slab in our DFT code, with a search for lower electronic states, 2 runs (54 to 68 atoms): 106 to 227 s each on 16 vCPUs (Intel Xeon).", "optB88-vdW single point on a slab in our DFT code, with a search for lower electronic states, 2 runs (54 to 68 atoms): 41 to 75 s each on 16 vCPUs (Intel Xeon).", "RPBE single point on a slab in our DFT code, with a search for lower electronic states, 2 runs (54 to 68 atoms): 24 to 42 s each on 16 vCPUs (AMD EPYC, Intel Xeon).", "searches for saddles and their ends with a learned potential, and not DFT (68 atoms): 21 s on one shared H100.", "rev-vdW-DF2 force constants of an adsorbate by finite differences in our DFT code, 3 runs (68 atoms): 247 to 686 s each on 16 vCPUs (AMD EPYC, Intel Xeon)."]}